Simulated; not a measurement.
{"reaction": "VO(NEtMe)3 → VO(NEtMe)2 + NEtMe", "what": "Loss of NEtMe from tris(ethylmethylamido)oxovanadium as a radical, in the gas", "ligands": {"NEtMe": "ethylmethylamido"}, "about": "Each species is calculated as one uncharged molecule in vacuum, in its lowest form found, whatever its form in a real solid, liquid or vapour. Molecules are chosen to fill series, and some have never been made.", "series": ["Loss of NEtMe from MO(NEtMe)3 as a radical, in the gas", "Loss of X from V(O)X3 as a radical, in the gas"], "method": {"program": "The DFT code, in Gaussian basis sets, with all electrons and scalar relativity (X2C).", "structures": "Shapes, conformers and spins were searched with the learned potential OrbMol-v2. The lowest few of each spin were then relaxed in PBE0-D3(BJ), which also gave the harmonic vibrations. That used x2c-TZVPPall on C and H, and the energies' basis on other atoms.", "energies": "Single points on those structures, each with a search for lower electronic states, in x2c-TZVPPall (quadruple zeta from K on) with added diffuse functions, and with no counterpoise correction. Open shells are unrestricted, and so is a singlet where that lowers it. Each species has the spin that is lowest in ωB97M-V, which is the main method. ωB97M(2) is a double hybrid. Its second-order term can fail badly for a partly filled d shell, above all in the first row.", "CCSD(T)": "On restricted Hartree–Fock orbitals, in x2c-TZVPPall, plus MP2's change on going to x2c-QZVPPall with added diffuse functions. Hf to Hg instead have cc-pwCVTZ-PP and cc-pwCVQZ-PP, with core potentials. The valence is correlated, with any shells just under it, and the rest is frozen. It isn't extrapolated to a complete basis.", "thermal_terms": "An ideal gas at 1 bar, of rigid rotors with PBE0-D3(BJ)'s unscaled harmonic vibrations. The entropy of modes under about 100 cm⁻¹ is damped by Grimme's formula. Only one conformer counts, so entropies and free energies of floppy molecules are rough. All the methods share these terms, and the spin–orbit shift.", "charges_and_bond_orders": "Intrinsic charges and spin populations come from the DFT code's own form of intrinsic atomic orbitals, and bond orders are Wiberg–Mayer indices in similar orbitals.", "spin_orbit_coupling": "Only degenerate radicals' first-order lowering is counted, from their PBE0 orbitals, or for a free atom from the DFT code's built-in PBE atom."}, "check_against_measurements": "This reaction counts as unchecked, as the check had too few cases like it. On 30 measured transition metals' bond enthalpies (nearly all to F, Cl or methyl, and none of them to Zr or Hf), ωB97M-V is off by a mean of 18 kJ/mol (4.8%), and passes the marks that were set beforehand.", "check_of_the_search": "Of 139 random reactions that were searched again, with 2.5 times the effort and other random starts, 0 of 263 species and 2 of 32 saddles came out over 4 kJ/mol lower. The largest fall in a barrier was 41 kJ/mol (13%). The reaction enthalpies moved by a mean of 0.1 kJ/mol (0.04%). That leaves out 1 whose repeat hadn't ended.", "doubts": ["Some of these results are doubtful; see the notes after them."], "products_less_reactants": {"enthalpy_at_298_K_kJ_per_mol": {"ωB97M-V": 263.9, "PBE0-D3(BJ)": 268.2, "r²SCAN-D4": 285.0, "ωB97M(2)": 312.6, "CCSD(T)": 304.8}, "agreement": "The 5 values agree on its sign. They span 49 kJ/mol, or 18% of ωB97M-V's.", "its_parts_kJ_per_mol": {"ωB97M-V electronic energy": 275.8, "spin–orbit shift": 0.0, "PBE0-D3(BJ) zero-point energy": -13.3, "heating to 298 K": 1.4}, "PBE0-D3(BJ)_entropy_at_298_K_J_per_mol_K": 218, "ωB97M-V_Gibbs_energy_at_1_bar_kJ_per_mol": {"298 K": 199, "500 K": 154, "700 K": 109}, "D3(BJ)_dispersion's_part_of_PBE0's_value_kJ_per_mol": 29.6}, "the_broken_bond_in_PBE0-D3(BJ)": {"ligand": "NEtMe", "distances_Å": {"V–N": 1.847}, "bond_order": 0.95, "relaxed_force_constant_N_per_m": 339, "ligand's_intrinsic_charge_e": -0.26, "ligand's_Bader_charge_e": -0.42, "electronic_energy_to_part_the_unrelaxed_fragments_kJ_per_mol": 328, "their_relaxation_afterwards_kJ_per_mol": {"the rest": -39, "the ligand": -9}}, "ceilings_on_the_rate": {"method": "A rough ceiling, as no path was searched: the equilibrium constant, times the rate at which the two products would rejoin if every collision of hard spheres 5 Å across did so, and at most kT/h. A barrier to rejoining, a change of spin or the need to line up makes the real rate lower, perhaps by powers of ten. It's the forward rate alone, in the high-pressure limit, so a small molecule at a reactor's pressure can be far slower, and a surface far faster. The rates aren't checked against measurements, and an error of 10 kJ/mol changes one 8-fold at 300 °C. The methods share their entropies, whose error can be tenfold too, and isn't in the spread.", "200 °C": {"log10_of_the_rate_per_s": {"ωB97M-V": -7.9, "PBE0-D3(BJ)": -8.3, "r²SCAN-D4": -10.2, "ωB97M(2)": -13.2, "CCSD(T)": -12.4}, "spread_across_methods_in_powers_of_ten": 5.4, "in_ωB97M-V": {"set_by": "the products' parting", "ΔH_kJ_per_mol": 262, "log10_of_the_prefactor_of_exp(−ΔH/RT)_per_s": 21.1}}, "300 °C": {"log10_of_the_rate_per_s": {"ωB97M-V": -2.8, "PBE0-D3(BJ)": -3.2, "r²SCAN-D4": -4.7, "ωB97M(2)": -7.2, "CCSD(T)": -6.5}, "spread_across_methods_in_powers_of_ten": 4.4, "in_ωB97M-V": {"set_by": "the products' parting", "ΔH_kJ_per_mol": 261, "log10_of_the_prefactor_of_exp(−ΔH/RT)_per_s": 21.0}}, "400 °C": {"log10_of_the_rate_per_s": {"ωB97M-V": 0.8, "PBE0-D3(BJ)": 0.4, "r²SCAN-D4": -0.9, "ωB97M(2)": -3.0, "CCSD(T)": -2.4}, "spread_across_methods_in_powers_of_ten": 3.8, "in_ωB97M-V": {"set_by": "the products' parting", "ΔH_kJ_per_mol": 260, "log10_of_the_prefactor_of_exp(−ΔH/RT)_per_s": 20.9}}}, "species": [{"species": "VO(NEtMe)3", "name": "tris(ethylmethylamido)oxovanadium", "formula": "C9H24N3OV", "spin": "singlet", "starts_relaxed": {"by the learned potential": 56, "by DFT, until clearly higher": 2}, "in_PBE0-D3(BJ)": {"bonds_to_the_centre": [{"ligand": "O", "count": 1, "distances_Å": {"V–O": 1.569}, "bond_order": 1.99, "relaxed_force_constant_N_per_m": 807, "ligand's_intrinsic_charge_e": -0.55}, {"ligand": "NEtMe", "count": 3, "distances_Å": {"V–N": 1.847}, "bond_order": 0.95, "relaxed_force_constant_N_per_m": 339, "ligand's_intrinsic_charge_e": -0.26}], "angles_degrees": {"N–V–N": [109], "N–V–O": [110]}, "centre's_charge_e": {"intrinsic": 1.32, "Bader": 2.1}, "dipole_moment_D": 2.9, "highest_filled_level_eV": -5.67, "orbital_gap_eV": 4.74, "zero_point_energy_kJ_per_mol": 879.9, "entropy_at_298_K_J_per_mol_K": 596, "strongest_harmonic_infrared_bands_[cm⁻¹,km/mol]": [[631, 175], [1029, 300], [1099, 175], [2988, 498], [3051, 165]], "atoms_Å": "V 0.000 0.000 0.000; O 0.705 -1.402 -0.022; C -2.119 1.114 -2.865; C -2.320 1.010 -1.360; N -1.675 -0.140 -0.765; C -2.377 -1.382 -0.976; H -1.054 1.187 -3.091; H -2.622 1.999 -3.260; H -2.520 0.242 -3.384; H -1.938 1.923 -0.894; H -3.394 0.979 -1.125; H -3.379 -1.342 -0.526; H -1.830 -2.205 -0.519; H -2.503 -1.612 -2.041; C 2.007 3.137 0.266; C 0.930 2.633 -0.682; N 1.012 1.215 -0.954; C 2.048 0.855 -1.891; H 1.931 2.618 1.223; H 3.007 2.966 -0.136; H 1.896 4.209 0.441; H -0.049 2.863 -0.250; H 0.977 3.183 -1.632; H 3.043 1.166 -1.549; H 1.872 1.331 -2.866; H 2.067 -0.223 -2.036; C -2.455 0.856 2.679; C -1.202 1.516 2.125; N -0.169 0.578 1.746; C 0.572 0.038 2.860; H -3.201 1.609 2.944; H -2.237 0.272 3.574; H -2.884 0.189 1.930; H -0.791 2.223 2.860; H -1.482 2.119 1.255; H 1.317 -0.672 2.507; H 1.090 0.839 3.405; H -0.076 -0.482 3.576"}}, {"species": "VO(NEtMe)2", "name": "bis(ethylmethylamido)oxovanadium", "formula": "C6H16N2OV", "spin": "doublet", "⟨S²⟩_in_ωB97M-V": 0.764, "starts_relaxed": {"by the learned potential": 44, "by DFT, until clearly higher": 3}, "in_PBE0-D3(BJ)": {"bonds_to_the_centre": [{"ligand": "O", "count": 1, "distances_Å": {"V–O": 1.574}, "bond_order": 2.0, "relaxed_force_constant_N_per_m": 814, "ligand's_intrinsic_charge_e": -0.59}, {"ligand": "NEtMe", "count": 2, "distances_Å": {"V–N": 1.859}, "bond_order": 0.97, "relaxed_force_constant_N_per_m": 333, "ligand's_intrinsic_charge_e": -0.3}], "angles_degrees": {"N–V–N": [128], "N–V–O": [114, 118]}, "centre's_charge_e": {"intrinsic": 1.2, "Bader": 1.82}, "centre's_intrinsic_spin_population": 1.22, "dipole_moment_D": 3.47, "highest_filled_level_eV": -6.07, "orbital_gap_eV": 4.86, "zero_point_energy_kJ_per_mol": 588.9, "entropy_at_298_K_J_per_mol_K": 499, "strongest_harmonic_infrared_bands_[cm⁻¹,km/mol]": [[1029, 112], [1077, 208], [1265, 89], [2990, 154], [3000, 136]], "atoms_Å": "V 0.000 0.000 0.000; O -1.231 0.409 -0.891; C 1.176 0.466 3.672; C 1.476 1.089 2.317; N 0.331 1.143 1.428; C -0.571 2.230 1.756; H 0.840 -0.566 3.554; H 0.395 1.014 4.200; H 2.068 0.468 4.302; H 1.863 2.108 2.457; H 2.285 0.533 1.834; H -0.996 2.116 2.760; H -1.395 2.266 1.045; H -0.044 3.192 1.726; C -0.191 -1.961 -2.651; C 0.828 -2.401 -1.626; N 0.943 -1.533 -0.472; C 1.958 -2.023 0.434; H 0.043 -0.971 -3.045; H -1.193 -1.913 -2.222; H -0.203 -2.668 -3.482; H 0.586 -3.417 -1.280; H 1.817 -2.476 -2.102; H 2.014 -1.417 1.340; H 2.952 -2.022 -0.034; H 1.740 -3.052 0.749"}}, {"species": "NEtMe", "name": "ethylmethylaminyl radical", "formula": "C3H8N", "smiles": "CC[N]C", "spin": "doublet", "⟨S²⟩_in_ωB97M-V": 0.754}], "notes_on_the_results": {"doubts": ["ωB97M-V's reaction energy is 41 kJ/mol below CCSD(T)'s 317 (both electronic), so the main value is unsure."]}, "run_times": ["search over shapes, conformers and spins, with the learned potential OrbMol-v2, 3 runs (12 to 38 atoms): 22 to 719 s each on 4 vCPUs (AMD EPYC, Intel Xeon).", "PBE0-D3(BJ) relaxations and vibrations, in the DFT code, 2 runs (26 to 38 atoms): 671 to 836 s each on 16 vCPUs (AMD EPYC).", "single points in four functionals, with PBE0's charges and bond orders, in the DFT code, 2 runs (26 to 38 atoms): 243 to 293 s each on 16 vCPUs (AMD EPYC, Intel Xeon).", "PBE0-D3(BJ) relaxations and vibrations, in the DFT code (12 atoms): 32 s on 4 vCPUs (AMD EPYC).", "single points in four functionals, with PBE0's charges and bond orders, in the DFT code (12 atoms): 47 s on 4 vCPUs (AMD EPYC).", "CCSD(T) in a triple-zeta basis, and MP2 in a quadruple-zeta one, in the DFT code, 2 runs (26 to 38 atoms): 103 to 127 s each on one H200.", "CCSD(T) in a triple-zeta basis, and MP2 in a quadruple-zeta one, in the DFT code (12 atoms): 94 s on 8 vCPUs (AMD EPYC).", "PBE0-D3(BJ) single points of the two unrelaxed fragments, in the DFT code (26 atoms): 18 s on 16 vCPUs (AMD EPYC)."]}